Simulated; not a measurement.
{"formula": "Y3HfZr2N6", "space_group": "C2/m", "property": "relaxed structure and formation energy", "method": {"name": "r²SCAN", "program": "dft", "known_error": "On compounds other than oxides and halides in our tests, it missed measured formation enthalpies by 0.06 eV per atom and volumes by 1.6% on average. Its competing phases and elements may have used any of our builds. Put on one zero, their energies agreed within 0.13 meV per atom in nine of ten, but about one magnetic run in fifty ended in another state."}, "notes": ["A learned potential took the relaxation's first steps, and DFT finished it. No distortion of lower symmetry was looked for, except any that an order of spins or orbitals brings, so the crystal may be unstable against one.", "The values with spin–orbit coupling rest on a further run, with no atom moved. All the others leave it out.", "The hull is built from a list of measured and predicted phases of these elements, in the same method. Most of those were relaxed by a learned potential and then loosely by DFT, which in a few left the potential's cell as it was.", "In our tests the cohesive energies of 22 transition metals missed by 0.4 eV per atom on average, and a compound carries its elements' errors in proportion.", "The states at the Fermi level are averaged over about 0.1 eV.", "A label such as Y1 counts that element's sites, in the structure's order.", "The formation energy is relative to hcp Y (ferromagnetic in r²SCAN, unlike the real metal; the moments lower that metal by about 40 meV per Y atom), hcp Hf, ω-Zr (lower in r²SCAN than its usual form) and N₂ molecules.", "Our list of phases has no other structure of this formula, so none was compared."], "values": {"formation_energy_eV_per_atom": -1.977, "energy_above_hull_meV_per_atom": 0, "cohesive_energy_eV_per_atom": 6.88, "band_gap_eV": 0.0, "states_at_fermi_level_per_eV_per_atom": 0.23, "unenhanced_sommerfeld_coefficient_mJ_per_K2_per_mol_of_atoms": 0.55, "density_g_per_cm3": 7.54, "volume_Å3_per_atom": 13.06, "magnetic_order": "none", "formation_energy_with_spin_orbit_eV_per_atom": -1.976, "band_gap_with_spin_orbit_eV": 0.0, "states_at_fermi_level_with_spin_orbit_per_eV_per_atom": 0.23, "dimensions_of_bonding": 3, "is_polar": false, "nearest_neighbours_Å": {"Hf–N": 2.27, "Zr–N": 2.3, "Y–N": 2.41}, "neighbours": {"Y1": "6 N (4 at 2.41 and 2 at 2.44 Å), 6 Y (2 at 3.31 and 4 at 3.32 Å), 4 Zr at 3.34 Å and 2 Hf at 3.34 Å [YN₆ octahedron, angles 85 to 95°]", "Y2": "6 N (2 at 2.41, 2 at 2.42 and 2 at 2.44 Å), 6 Y (3 at 3.31 and 3 at 3.32 Å), 4 Zr at 3.34 Å and 2 Hf at 3.35 Å [YN₆ octahedron, angles 85 to 94°]", "Hf": "6 N at 2.27 Å, 6 Zr at 3.32 Å and 6 Y (2 at 3.34 and 4 at 3.35 Å) [HfN₆ octahedron]", "Zr": "6 N at 2.30 Å, 3 Zr (1 at 3.31 and 2 at 3.32 Å), 3 Hf at 3.32 Å and 6 Y at 3.34 Å [ZrN₆ octahedron, angles 86 to 93°]", "N1": "1 Hf at 2.27 Å, 2 Zr at 2.30 Å and 3 Y (2 at 2.42 and 1 at 2.44 Å)", "N2": "1 Hf at 2.27 Å, 2 Zr at 2.30 Å and 3 Y (2 at 2.41 and 1 at 2.44 Å)"}, "lowest_mixture_of_other_formulas": [{"formula": "YZrN2", "space_group": "R-3m", "share_of_atoms": 0.667, "formation_energy_eV_per_atom": -1.974, "structure_is_from": "Alexandria"}, {"formula": "YHfN2", "space_group": "R-3m", "share_of_atoms": 0.333, "formation_energy_eV_per_atom": -1.979, "structure_is_from": "Alexandria"}], "energy_above_that_mixture_meV_per_atom": -1}, "structure": {"cell": {"a": 5.745, "b": 9.95, "c": 5.807, "beta": 109.26}, "sites": [["Y", "2a", 0, 0, 0], ["Y", "4g", 0, 0.3329, 0], ["Hf", "2d", 0, 0.5, 0.5], ["Zr", "4h", 0, 0.1664, 0.5], ["N", "4i", 0.2474, 0, 0.7293], ["N", "8j", 0.2409, 0.3355, 0.7291]], "relaxed_in": "r²SCAN", "before_relaxation": {"source": "a calculated one from the Alexandria database", "space_group": "C2/m", "cell": {"a": 5.782, "b": 10, "c": 5.836, "beta": 109.31}, "sites": [["Y", "2a", 0, 0, 0], ["Y", "4g", 0, 0.3329, 0], ["Hf", "2d", 0, 0.5, 0.5], ["Zr", "4h", 0, 0.1661, 0.5], ["N", "4i", 0.2489, 0, 0.7295], ["N", "8j", 0.2402, 0.3362, 0.7293]]}}, "notes_on_the_results": {"notes": ["Through its 6 N, each Y shares edges with 6 Y, 2 Hf and 4 Zr, and corners with 2 Hf and 4 Zr. Through its 6 N, Hf shares edges with 6 Y and 6 Zr, and corners with 6 Y. Through its 6 N, Zr shares edges with 6 Y, 3 Hf and 3 Zr, and corners with 6 Y.", "No lower state came from starting with parallel or opposed spins."]}, "run_times": {"relaxation_and_ground_state": ["The learned potential PET-MAD, first guess at the structure, which DFT may not use (12 atoms): 16 s on 4 vCPUs (AMD EPYC).", "r²SCAN single point, 3 runs (12 atoms): from 14 s (6×6×6 k-mesh, light settings) to 15 s (63 k-points, spin-polarised) on 4 vCPUs (AMD EPYC), summing to 43 s.", "r²SCAN single point, 9 runs: from 8 s (12 atoms, 6×6×6 k-mesh, spin-polarised, light settings) to 19 s (24 atoms, 108 k-points, spin-polarised, light settings) on 16 vCPUs (AMD EPYC), summing to 2.1 min.", "r²SCAN relaxation, 2 runs (12 atoms): 17 s (576 k-points, 4 steps) and 24 s (252 k-points, 5 steps) on 16 vCPUs (AMD EPYC).", "r²SCAN single point with band energies (12 atoms, 288 k-points, bands at 454 k-points): 21 s on 16 vCPUs (AMD EPYC).", "r²SCAN single point with density of states (12 atoms, 5×5×5 k-mesh, 10×10×10 k-mesh for the density of states): 12 s on 16 vCPUs (AMD EPYC).", "r²SCAN+SOC single point with density of states (12 atoms, 5×5×5 k-mesh, 10×10×10 k-mesh for the density of states): 35 s on 16 vCPUs (AMD EPYC).", "Together these used 67 vCPU-minutes."]}}